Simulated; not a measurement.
{"material": "amorphous SiO₂/largely crystalline HfO₂ with an oxide layer of 50% Lu and 50% Mo", "family": "dipole layers between amorphous silica and largely crystalline hafnia", "design": {"dopant": "Lu", "codopant": "Mo", "share": 50}, "added_cations_1e14_per_cm2": {"Lu": 3.63, "Mo": 3.63}, "method": "Learned potentials made this structure. NEP89 quenched the two films, and PET-MAD relaxed them, and then, with every mass set to 25 u, melted the middle of the stack at 5000 K, held it at 3200 K for 4.5 ps, cooled it to 1400 K in 9 ps and then to 100 K, and relaxed it. r²SCAN at 500 eV (PAW, Γ point, dipole correction) then relaxed it for up to 12 steps, towards 0.12 eV/Å. Atoms tagged 0 stayed where the potentials put them, and those tagged 2 moved as one body. The undoped stacks' and crystalline oxides' values were calculated beforehand in the DFT code, with the same PAW files. A threshold shift is the vacuum step of a blank, which is the same stack with a layer of HfO₂, less this stack's.", "check_against_measurements": "This method missed its check: for six elements, differences between mean shifts were 0.32 V off, where 0.25 was allowed and predicting no change gives 0.44. That supports a large change's direction, and not its size. The other quantities are unchecked. No measured shift was compared for Lu. No measured shift was compared for Mo.", "limits": "There is no silicon channel, gate metal or fixed charge, and the layer was put at the interface by hand. The potentials have no explicit long-range electrostatics. PET-MAD's energies favour large dipoles more than r²SCAN's do, so it probably exaggerates differences between layers. The slab's free faces can set its gap. The melt's height is fixed by an assumed volume for each oxide, which the added thickness mostly repeats.", "note": "This is one small glass. Its step scatters from glass to glass by 0.6 to 1.2 V, depending on the layer, so only the mean of many is a prediction. A state's shares are as the DFT code divides it among the atoms, and another division would give other shares.", "zero_of_the_shifts": "The blank only adds HfO₂ to HfO₂, which should shift nothing, yet its vacuum step lies 0.26 ± 0.05 V from that of the stack with no layer, for an unknown cause. So the zero of these shifts is unsure by about that much, and those from the blank were mostly more negative than the measured ones. This layer's mean shift is negative from the blank and positive from the stack with no layer, so the calculation doesn't show which way it moves a threshold.", "threshold_shift_of_all_cells_V": {"mean": -0.122, "standard_error": 0.081, "cells": 127, "mean_from_the_stack_with_no_layer": 0.147}, "r2SCAN": {"vacuum_step_hafnia_less_silica_eV": -2.313, "slab_gap_eV": 1.642, "highest_filled_state_shares": {"O": 0.92, "Si": 0.03, "Hf": 0.0, "Lu": 0.04, "Mo": 0.0}, "lowest_empty_state_shares": {"O": 0.37, "Si": 0.0, "Hf": 0.03, "Lu": 0.01, "Mo": 0.59}, "threshold_shift_V": 1.362, "largest_force_left_eV_per_angstrom": 0.108, "dopants": {"Lu": {"effective_coordination_number": 4.63, "oxygen_bond_angstrom": 2.153, "share_of_its_oxygens_on_Si": 0.5, "share_of_its_oxygens_on_Hf": 0.39}, "Mo": {"effective_coordination_number": 4.49, "oxygen_bond_angstrom": 1.823, "share_of_its_oxygens_on_Si": 0.06, "share_of_its_oxygens_on_Hf": 0.67}}, "Si_O_Si_bridges": 43, "oxygens_on_one_Si": 10, "O_O_bonds": 0}, "structure_from_the_learned_potentials": {"cell_angstrom": [10.5, 10.5, 30.0], "elements": "O O O O Si O O Si O O O Si O O Si O O Si O O O O O O O O O O Si O Si O Si O O Si O Si O O O O Si O Si O O Si O O Si Si Si O O Si O O O O O Si Si O Si Si O Si Si Si O O O O O O O O O O Hf Hf Hf Hf Hf O Hf O O Hf Hf O O O O O O O O Hf O O O Hf Hf O Hf O O Hf Hf O Hf O O Hf O O O O O O Hf O O Hf Hf Hf O O Hf Hf Hf O Hf O O O O O O O O O O Lu Lu O Lu O Lu O Mo O O O Mo O O Mo O O O Mo O O O O O O", "tags": "01000010101100001000110010110110011101110110101010101000111111100011011021212121222121112212122222112212122111122221211112211211211122221111122111111111111111111111111111", "positions_angstrom": [[1.927, 1.31, 7.745], [7.261, 9.313, 12.514], [3.949, 4.829, 5.974], [0.362, 1.265, 5.624], [1.901, 1.433, 6.112], [4.692, 8.739, 5.49], [2.414, 8.461, 10.603], [2.369, 4.428, 6.104], [1.174, 1.484, 12.413], [0.579, 6.617, 7.547], [0.68, 6.154, 12.078], [7.313, 6.111, 10.922], [9.398, 4.539, 7.325], [5.057, 4.369, 8.174], [8.849, 8.543, 6.169], [2.846, 0.21, 5.597], [0.644, 9.433, 12.233], [0.757, 1.27, 8.861], [10.086, 7.746, 5.448], [2.122, 8.178, 5.968], [9.183, 0.589, 12.02], [5.921, 7.89, 14.357], [7.41, 8.107, 5.536], [7.438, 3.297, 8.55], [6.423, 4.901, 10.372], [5.612, 6.641, 6.783], [4.776, 7.923, 9.634], [3.656, 6.367, 11.61], [5.364, 5.053, 6.743], [10.32, 3.69, 11.813], [1.354, 4.598, 15.994], [6.166, 9.104, 7.608], [8.04, 3.655, 7.073], [2.449, 3.605, 12.041], [0.007, 5.158, 9.648], [8.79, 8.294, 9.358], [9.86, 1.13, 8.057], [0.042, 0.313, 12.841], [5.214, 2.601, 9.986], [1.02, 2.483, 9.89], [2.357, 2.89, 5.55], [8.156, 9.655, 10.002], [6.06, 8.246, 12.789], [6.804, 4.389, 6.262], [1.136, 2.846, 11.463], [1.598, 4.3, 7.559], [4.543, 2.44, 18.491], [5.981, 8.136, 6.3], [6.81, 1.078, 11.277], [1.528, 5.65, 5.349], [5.27, 1.186, 10.769], [9.491, 1.085, 6.469], [6.054, 3.767, 9.298], [8.904, 10.156, 6.018], [3.611, 9.394, 7.796], [0.962, 7.053, 6.03], [2.075, 3.895, 14.737], [10.261, 8.134, 10.044], [7.785, 7.083, 9.722], [0.909, 10.437, 9.768], [6.495, 6.858, 12.072], [7.853, 10.379, 11.439], [3.858, 7.818, 11.001], [8.875, 8.168, 7.743], [4.966, 9.235, 8.686], [0.256, 5.11, 8.063], [4.664, 8.737, 12.119], [10.18, 5.227, 11.259], [3.306, 9.262, 6.196], [0.943, 9.083, 10.657], [5.076, 0.023, 9.644], [8.444, 2.309, 6.249], [2.536, 6.478, 24.589], [2.813, 2.484, 20.376], [2.532, 1.229, 24.592], [9.495, 2.541, 20.269], [6.034, 8.918, 24.648], [9.559, 1.634, 17.439], [4.281, 1.268, 22.638], [0.898, 0.19, 19.106], [9.535, 5.107, 23.118], [4.285, 2.522, 24.222], [0.786, 7.77, 24.219], [9.487, 3.61, 18.503], [7.783, 7.771, 24.219], [9.493, 0.145, 21.01], [0.839, 6.308, 20.354], [6.088, 0.109, 20.963], [7.784, 1.271, 22.637], [0.785, 2.52, 24.22], [0.85, 1.567, 20.512], [2.535, 8.919, 24.651], [4.18, 4.766, 19.087], [0.786, 3.992, 22.831], [0.78, 1.27, 22.636], [2.535, 3.67, 24.649], [9.533, 6.475, 24.59], [7.782, 6.521, 22.635], [4.219, 8.313, 20.204], [10.109, 6.898, 16.98], [6.033, 6.478, 24.59], [9.535, 3.666, 24.643], [4.539, 9.717, 15.798], [2.537, 10.357, 23.123], [4.388, 1.071, 20.382], [6.034, 1.229, 24.592], [6.034, 5.107, 23.119], [6.096, 1.127, 16.916], [9.591, 5.363, 21.04], [7.91, 6.254, 20.512], [6.069, 3.88, 19.138], [7.784, 9.244, 22.832], [6.034, 10.358, 23.122], [9.535, 8.915, 24.643], [6.035, 3.669, 24.646], [9.728, 9.371, 19.357], [4.282, 6.519, 22.633], [10.365, 5.702, 18.571], [0.689, 8.298, 20.287], [6.498, 4.503, 14.284], [5.984, 5.512, 20.76], [4.284, 3.992, 22.832], [4.284, 7.769, 24.22], [8.17, 10.034, 16.128], [8.42, 7.9, 19.747], [7.785, 2.522, 24.22], [2.545, 9.026, 19.343], [7.716, 1.355, 20.491], [4.284, 9.242, 22.833], [2.448, 5.298, 21.073], [4.024, 0.957, 16.782], [4.053, 6.4, 20.443], [9.536, 10.357, 23.12], [0.788, 9.243, 22.833], [2.535, 5.107, 23.119], [7.784, 3.994, 22.831], [2.636, 10.497, 20.99], [4.779, 2.368, 15.075], [0.984, 3.376, 19.225], [6.009, 2.619, 20.665], [8.378, 6.539, 16.319], [9.535, 1.225, 24.592], [0.784, 6.518, 22.635], [3.105, 7.277, 14.598], [8.655, 5.567, 11.6], [0.676, 1.566, 15.974], [6.538, 6.356, 15.55], [10.389, 0.501, 14.408], [2.375, 5.639, 13.016], [10.213, 8.743, 17.544], [3.145, 2.046, 13.492], [4.274, 1.203, 12.015], [7.868, 0.819, 17.158], [2.434, 6.918, 19.223], [7.952, 10.497, 18.85], [2.379, 2.131, 17.47], [3.8, 8.098, 15.982], [7.85, 2.325, 15.539], [2.555, 8.533, 17.18], [2.816, 3.459, 18.65], [6.126, 4.238, 16.888], [3.841, 0.018, 18.62], [0.883, 6.105, 15.663], [6.331, 3.211, 15.438], [0.083, 3.703, 16.54], [7.57, 2.523, 18.624], [4.919, 6.979, 16.82], [2.61, 0.944, 15.303], [7.856, 4.928, 18.98], [2.384, 4.685, 17.31]]}, "structure_after_r2SCAN": {"cell_angstrom": [10.5, 10.5, 30.0], "elements": "O O O O Si O O Si O O O Si O O Si O O Si O O O O O O O O O O Si O Si O Si O O Si O Si O O O O Si O Si O O Si O O Si Si Si O O Si O O O O O Si Si O Si Si O Si Si Si O O O O O O O O O O Hf Hf Hf Hf Hf O Hf O O Hf Hf O O O O O O O O Hf O O O Hf Hf O Hf O O Hf Hf O Hf O O Hf O O O O O O Hf O O Hf Hf Hf O O Hf Hf Hf O Hf O O O O O O O O O O Lu Lu O Lu O Lu O Mo O O O Mo O O Mo O O O Mo O O O O O O", "tags": "01000010101100001000110010110110011101110110101010101000111111100011011021212121222121112212122222112212122111122221211112211211211122221111122111111111111111111111111111", "positions_angstrom": [[1.927, 1.31, 7.745], [7.214, 9.346, 12.478], [3.949, 4.829, 5.974], [0.362, 1.265, 5.624], [1.901, 1.433, 6.112], [4.692, 8.739, 5.49], [2.452, 8.418, 10.507], [2.369, 4.428, 6.104], [1.198, 1.422, 12.376], [0.579, 6.617, 7.547], [0.718, 6.154, 12.031], [7.362, 6.061, 10.912], [9.398, 4.539, 7.325], [5.057, 4.369, 8.174], [8.849, 8.543, 6.169], [2.846, 0.21, 5.597], [0.714, 9.346, 12.166], [0.757, 1.27, 8.861], [10.086, 7.746, 5.448], [2.122, 8.178, 5.968], [9.23, 0.516, 11.999], [5.96, 7.802, 14.293], [7.41, 8.107, 5.536], [7.438, 3.297, 8.55], [6.431, 4.877, 10.392], [5.612, 6.641, 6.783], [4.827, 7.908, 9.618], [3.661, 6.299, 11.521], [5.364, 5.053, 6.743], [10.385, 3.681, 11.865], [1.458, 4.405, 15.814], [6.166, 9.104, 7.608], [8.04, 3.655, 7.073], [2.51, 3.528, 11.986], [0.007, 5.123, 9.65], [8.815, 8.252, 9.342], [9.86, 1.13, 8.057], [0.102, 0.207, 12.777], [5.219, 2.608, 9.973], [0.993, 2.478, 9.891], [2.357, 2.89, 5.55], [8.177, 9.6, 9.991], [6.074, 8.222, 12.73], [6.804, 4.389, 6.262], [1.16, 2.803, 11.457], [1.598, 4.3, 7.559], [4.764, 2.307, 18.212], [5.981, 8.136, 6.3], [6.926, 1.112, 11.158], [1.528, 5.65, 5.349], [5.374, 1.182, 10.69], [9.491, 1.085, 6.469], [6.059, 3.774, 9.285], [8.904, 10.156, 6.018], [3.611, 9.394, 7.796], [0.962, 7.053, 6.03], [2.038, 3.427, 14.676], [10.297, 8.092, 9.995], [7.838, 7.023, 9.718], [0.927, 10.426, 9.753], [6.575, 6.828, 12.08], [7.889, 10.36, 11.395], [3.869, 7.761, 10.94], [8.875, 8.168, 7.743], [4.966, 9.235, 8.686], [0.256, 5.11, 8.063], [4.652, 8.651, 12.098], [10.213, 5.196, 11.253], [3.306, 9.262, 6.196], [0.983, 9.038, 10.579], [5.136, 0.028, 9.597], [8.444, 2.309, 6.249], [2.766, 6.301, 24.229], [3.027, 2.339, 20.074], [2.761, 1.052, 24.232], [9.713, 2.368, 19.999], [6.263, 8.742, 24.288], [9.786, 1.452, 17.129], [4.51, 1.092, 22.278], [1.124, 0.044, 18.734], [9.764, 4.93, 22.758], [4.514, 2.345, 23.862], [1.015, 7.594, 23.86], [9.677, 3.508, 18.268], [8.012, 7.594, 23.859], [9.73, -0.044, 20.649], [1.06, 6.177, 19.989], [6.31, -0.064, 20.614], [8.013, 1.094, 22.277], [1.014, 2.344, 23.86], [1.07, 1.39, 20.166], [2.764, 8.742, 24.291], [4.413, 4.627, 18.734], [1.015, 3.816, 22.472], [1.01, 1.093, 22.276], [2.764, 3.493, 24.289], [9.762, 6.298, 24.23], [8.011, 6.344, 22.275], [4.44, 8.165, 19.876], [10.343, 6.752, 16.562], [6.262, 6.301, 24.23], [9.764, 3.49, 24.283], [4.866, 9.613, 15.624], [2.766, 10.18, 22.763], [4.616, 0.926, 20.059], [6.263, 1.052, 24.232], [6.263, 4.93, 22.759], [6.335, 1.166, 16.576], [9.808, 5.196, 20.665], [8.134, 6.124, 20.157], [6.296, 3.728, 18.815], [8.013, 9.067, 22.472], [6.264, 10.181, 22.762], [9.764, 8.738, 24.283], [6.264, 3.492, 24.286], [9.951, 9.224, 18.96], [4.511, 6.342, 22.273], [10.554, 5.647, 18.219], [0.91, 8.157, 19.914], [6.674, 4.259, 13.975], [6.216, 5.348, 20.421], [4.513, 3.815, 22.472], [4.513, 7.592, 23.86], [8.278, 9.857, 15.831], [8.642, 7.777, 19.427], [8.014, 2.345, 23.86], [2.78, 8.871, 18.991], [7.948, 1.181, 20.141], [4.514, 9.065, 22.473], [2.674, 5.136, 20.709], [4.257, 0.816, 16.492], [4.281, 6.255, 20.093], [9.765, 10.18, 22.76], [1.017, 9.066, 22.473], [2.764, 4.93, 22.759], [8.013, 3.817, 22.471], [2.842, 10.347, 20.648], [4.902, 2.259, 14.84], [1.19, 3.258, 18.955], [6.244, 2.457, 20.34], [8.606, 6.416, 15.913], [9.764, 1.048, 24.232], [1.012, 6.341, 22.275], [3.354, 7.118, 14.408], [8.687, 5.509, 11.623], [0.913, 1.54, 15.677], [6.761, 6.11, 15.21], [10.479, 0.3, 14.348], [2.408, 5.559, 12.941], [10.445, 8.569, 17.163], [3.257, 1.906, 13.352], [4.413, 1.069, 11.945], [8.105, 0.695, 16.809], [2.664, 6.764, 18.884], [8.161, 10.347, 18.499], [2.606, 2.01, 17.211], [4.179, 7.94, 15.718], [8.114, 2.165, 15.2], [2.904, 8.367, 16.9], [3.036, 3.326, 18.384], [6.388, 4.085, 16.578], [4.079, -0.112, 18.328], [1.123, 5.873, 15.238], [6.545, 2.988, 15.166], [0.125, 3.663, 16.388], [7.82, 2.385, 18.33], [5.227, 6.779, 16.591], [2.793, 0.69, 15.092], [8.057, 4.815, 18.627], [2.527, 4.559, 17.06]]}, "run_times": ["melt and quench of 2 cells with the learned potential PET-MAD, 64 runs (170 atoms): 2,502 to 6,261 s each on 4 vCPUs (AMD EPYC, Intel Xeon).", "r²SCAN relaxation, 128 runs (170 atoms): 121 to 1,230 s each on 16 vCPUs (AMD EPYC, Intel Xeon).", "HSE06 single point, 4 runs (170 atoms): 420 to 879 s each on 16 vCPUs (AMD EPYC)."]}